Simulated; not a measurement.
{"formula": "VNiZn2", "space_group": "P4mm", "property": "electric field gradients and quadrupole couplings", "method": {"name": "r²SCAN", "program": "our DFT code", "known_error": "In our tests on 74 crystals, none a known magnet or with a U, 83 quadrupole couplings lay typically 10% from the measured ones, but small ones can be far off, and in four salts with nearly degenerate d orbitals Fe's Mössbauer splittings were mostly 1.6 to 3 times too large."}, "notes": ["The gradients are for atoms at rest. Vzz is the tensor's principal value of largest size. A coupling is the size of eQVzz/h, for the isotope's tabulated quadrupole moment Q (Stone, IAEA, INDC(NDS)-0833, 2021). A site's number counts its element's sites in the structure's order.", "The gradient at Ni is less sure than the known error says. In our repeats of gradients over 0.3 × 10²¹ V/m² that passed our other checks, our DFT code's and VASP's sizes differed by over a quarter at 17 of 48 sites of Ni and 12 of 44 of Ir, against 4% of all others.", "The gradients are those of the magnetic state, whose order, uneven filling of the orbitals or slight distortion can give a site a gradient or an asymmetry that the structure's symmetry forbids. Where it makes a site's atoms differ, the largest is given. An NQR line leaves out the hyperfine field of that order, which would split it."], "caution": "Some of these results are doubtful; see the notes after them.", "values": {"sites": {"V": {"Vzz_1e21_V_per_m2": 1.66, "asymmetry": 0.0, "Vzz_axis": "along c", "isotope": "51V", "quadrupole_coupling_size_MHz": 2.08, "highest_NQR_line_MHz": 0.446}, "Ni": {"Vzz_1e21_V_per_m2": -0.5, "asymmetry": 0.0, "isotope": "61Ni", "quadrupole_coupling_size_MHz": 1.97, "highest_NQR_line_MHz": 0.985}, "Zn1": {"Vzz_1e21_V_per_m2": 0.12, "asymmetry": 0.0, "isotope": "67Zn", "quadrupole_coupling_size_MHz": 0.344, "highest_NQR_line_MHz": 0.103}, "Zn2": {"Vzz_1e21_V_per_m2": -0.34, "asymmetry": 0.0, "isotope": "67Zn", "quadrupole_coupling_size_MHz": 1.01, "highest_NQR_line_MHz": 0.304}}}, "structure": {"cell": {"a": 2.638, "c": 7.336}, "sites": [["V", "1a", 0, 0, 0], ["Ni", "1b", 0.5, 0.5, 0.2352], ["Zn", "1a", 0, 0, 0.4627], ["Zn", "1b", 0.5, 0.5, 0.7314]], "relaxed_in": "r²SCAN", "starting_structure": "a calculated one from the Alexandria database"}, "ground_state": {"method": "r²SCAN", "program": "our DFT code", "energy_above_hull_meV_per_atom": 51, "magnetic_order": "antiferromagnetic"}, "notes_on_the_results": {"notes": ["By Löwdin's projections, V's d orbitals hold 4.12 electrons, and dxy + dx²−y² − (dxz + dyz)/2 − dz² is +0.11, with z along the axis of Vzz. These counts move charge from anions to cations, so they compare only between sites with like neighbours, and to about 0.03 electron. A positive imbalance makes Vzz more positive, but uneven p orbitals, which aren't counted, often outweigh it.", "At Ni, Zn1 and Zn2, a coarser mesh of k-points may change the gradient by up to a quarter, or by 0.04 × 10²¹ V/m² where it is small.", "The remaining notes are on the crystal's structure and ground state.", "Only some starts reach its moments, and DFT often gives such a metal moments that the real one lacks, so this one's may not be real."]}, "run_times": {"this_property": ["Our DFT code, r²SCAN single point with electric field gradients, 2 runs (8 atoms, spin-polarised): 33 s (1,728 k-points) and 42 s (3,888 k-points) on 16 vCPUs (AMD EPYC).", "Our DFT code, r²SCAN single point (8 atoms, 1,125 k-points, spin-polarised): 89 s on 4 vCPUs (AMD EPYC).", "Together these used 26 vCPU-minutes."]}}